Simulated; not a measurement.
{"formula": "Mg2Ir5GaSi2", "space_group": "P4/mbm", "property": "electric field gradients and quadrupole couplings", "method": {"name": "r²SCAN", "program": "dft", "known_error": "These runs use's own PAW data, which differ from the ground state's."}, "notes": ["The gradients are for atoms at rest. Vzz is the tensor's principal value of largest size. A coupling is the size of eQVzz/h, for the isotope's tabulated quadrupole moment Q (Stone, IAEA, INDC(NDS)-0833, 2021). A site's number counts its element's sites in the structure's order.", "Spin–orbit coupling is left out, which can move the gradients at and beside Ir. In our tests it moved some heavy elements' by next to nothing, and Bi's in Bi₂Se₃ by over half."], "caution": "Some of these results are doubtful; see the notes after them.", "values": {"sites": {"Mg": {"Vzz_1e21_V_per_m2": 0.99, "asymmetry": 0.69, "isotope": "25Mg", "quadrupole_coupling_size_MHz": 4.78, "highest_NQR_line_MHz": 1.33}, "Ir1": {"Vzz_1e21_V_per_m2": 16.2, "asymmetry": 0.41, "Vzz_axis": "along c", "isotope": "191Ir", "quadrupole_coupling_size_MHz": 319, "highest_NQR_line_MHz": 164}, "Ir2": {"Vzz_1e21_V_per_m2": 18.4, "asymmetry": 0.37, "Vzz_axis": "along c", "isotope": "191Ir", "quadrupole_coupling_size_MHz": 363, "highest_NQR_line_MHz": 185}, "Ga": {"Vzz_1e21_V_per_m2": 1.99, "asymmetry": 0.0, "isotope": "69Ga", "quadrupole_coupling_size_MHz": 8.24, "highest_NQR_line_MHz": 4.12}, "Si": {"Vzz_1e21_V_per_m2": -2.21, "asymmetry": 0.63}}}, "structure": {"cell": {"a": 9.436, "c": 3.314}, "sites": [["Mg", "4g", 0.1711, 0.6711, 0], ["Ir", "2c", 0, 0.5, 0.5], ["Ir", "8j", 0.0727, 0.2038, 0.5], ["Ga", "2a", 0, 0, 0], ["Si", "4g", 0.3701, 0.8701, 0]], "relaxed_in": "r²SCAN", "starting_structure": "a calculated one from the Alexandria database"}, "ground_state": {"method": "r²SCAN", "program": "dft", "energy_above_hull_meV_per_atom": 38, "magnetic_order": "none"}, "notes_on_the_results": {"notes": ["By Löwdin's projections in the DFT code, Ir1's d orbitals hold 8.33 electrons, and dxy + dx²−y² − (dxz + dyz)/2 − dz² is +0.01, with z along the axis of Vzz; Ir2's d orbitals hold 8.27 electrons, and dxy + dx²−y² − (dxz + dyz)/2 − dz² is +0.04, with z along the axis of Vzz. These counts move charge from anions to cations, so they compare only between sites with like neighbours, and to about 0.03 electron. A positive imbalance makes Vzz more positive, but uneven p orbitals, which aren't counted, often outweigh it.", "The gradient at Ir1 and Ir2 is less sure than the known error says.", "At Mg, Ga and Si, a coarser mesh of k-points may change the gradient by up to a quarter, or by 0.04 × 10²¹ V/m² where it is small."]}, "run_times": {"this_property": ["r²SCAN single point with electric field gradients (20 atoms, 640 k-points): 67 s on 4 vCPUs (Intel Xeon).", "r²SCAN single point with electric field gradients on a coarser k-mesh as a check (20 atoms, 288 k-points): 54 s on 4 vCPUs (Intel Xeon).", "r²SCAN single point (20 atoms, 288 k-points): 22 s on 16 vCPUs (Intel Xeon).", "Together these used 14 vCPU-minutes."]}}